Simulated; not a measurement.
{"formula": "FeTc2F8", "space_group": "P-1", "property": "relaxed structure and formation energy", "method": {"name": "r²SCAN+U (U = 2.5 eV on Fe)", "program": "dft", "known_error": "On oxides and halides with a U in our tests, it missed measured formation enthalpies by 0.03 eV per atom and volumes by 1% on average. Its competing phases and elements may have used any of our builds. Put on one zero, their energies agreed within 0.13 meV per atom in nine of ten, but about one magnetic run in fifty ended in another state."}, "notes": ["DFT took every step of the relaxation. No distortion of lower symmetry was looked for, except any that an order of spins or orbitals brings, so the crystal may be unstable against one.", "The hull is built from a list of measured and predicted phases of these elements, in the same method. Most of those were relaxed by a learned potential and then loosely by DFT, which in a few left the potential's cell as it was.", "The energies of the metals with a U, and of O₂, F₂ and Cl₂, each have a shift that is fitted to measured formation enthalpies.", "In our tests on fluorides of Cr and Co, the method favoured the metal's higher valence by about 0.2 eV per metal atom, which bears on the energy above the hull.", "The density takes Tc's mass number as 98.", "A label such as F1 counts that element's sites, in the structure's order.", "The formation energy is relative to Fe's fitted energy, hcp Tc and F₂'s fitted energy.", "Our list of phases has no other structure of this formula, so none was compared.", "Technetium has no stable isotope, so this crystal is radioactive.", "Its gap is called direct or indirect in the zone of the magnetic cell, which is twice as large as the crystal's primitive cell and folds its bands.", "r²SCAN+U can choose the wrong magnetic order, or give one to a crystal that really has none."], "caution": "Some of these results are doubtful; see the notes after them.", "values": {"formation_energy_eV_per_atom": -2.362, "energy_above_hull_meV_per_atom": 14, "band_gap_eV": 1.47, "gap_is_direct": false, "least_direct_gap_eV": 1.48, "density_g_per_cm3": 4.48, "volume_Å3_per_atom": 13.59, "magnetic_order": "antiferromagnetic", "kind_of_order_is_decided_in_this_method": true, "net_moment_μB_per_formula_unit": 0.0, "dimensions_of_bonding": 3, "is_polar": false, "nearest_neighbours_Å": {"Tc–F": 1.94, "Fe–F": 2.02}, "neighbours": {"Fe": "6 F (2 at 2.02 and 4 at 2.09 Å) [FeF₆ octahedron, angles 79 to 101°]", "Tc": "5 F (2 at 1.94, 2 at 1.95 and 1 at 2.37 Å) and 1 Tc at 2.15 Å", "F1": "1 Tc at 1.95 Å and 1 Fe at 2.02 Å (Tc–F–Fe 156°)", "F2": "1 Tc at 1.94 Å and 1 Fe at 2.09 Å (Tc–F–Fe 130°)", "F3": "1 Tc at 1.95 Å and 1 Fe at 2.09 Å (Tc–F–Fe 130°)", "F4": "2 Tc at 1.94 and 2.37 Å (108° apart)"}, "shortest_distances_of_other_pairs_Å": {"Fe–Tc": 3.65}, "lowest_mixture_of_other_formulas": [{"formula": "FeTcF6", "space_group": "P-1", "share_of_atoms": 0.727, "formation_energy_eV_per_atom": -2.519, "structure_is_from": "our own calculations"}, {"formula": "TcF4", "space_group": "Fdd2", "share_of_atoms": 0.227, "formation_energy_eV_per_atom": -2.393, "structure_is_from": "our own calculations"}, {"formula": "Tc", "share_of_atoms": 0.045}], "energy_above_that_mixture_meV_per_atom": 14}, "structure": {"cell": {"a": 5.286, "b": 5.333, "c": 5.43, "alpha": 80.85, "beta": 87.23, "gamma": 81.77}, "sites": [["Fe", "1a", 0, 0, 0], ["Tc", "2i", 0.1943, 0.4307, 0.4534], ["F", "2i", 0.1416, 0.1551, 0.2716], ["F", "2i", 0.2192, 0.6516, 0.1345], ["F", "2i", 0.2591, 0.1736, 0.7486], ["F", "2i", 0.3573, 0.6656, 0.6098]], "relaxed_in": "r²SCAN+U (U = 2.5 eV on Fe)", "before_relaxation": {"source": "a calculated one from the Alexandria database", "space_group": "C2/m", "cell": {"a": 9.315, "b": 7.15, "c": 4.614, "beta": 98.6}, "sites": [["Fe", "2a", 0, 0, 0], ["Tc", "4i", 0.3829, 0, 0.7613], ["F", "4i", 0.1687, 0, 0.7668], ["F", "4i", 0.3942, 0, 0.2825], ["F", "8j", 0.112, 0.2245, 0.2368]]}}, "notes_on_the_results": {"notes": ["The crystal's relaxation began in space group C2/m with 11 atoms in the primitive cell, and didn't keep that symmetry.", "Through its 6 F, Fe shares corners with 6 Tc. Through its 5 F, Tc shares an edge with 1 Tc, and corners with 3 Fe.", "The strongest bonds, judged by their lengths, form a three-dimensional network, which would be layers without the Tc–F bonds of 2.37 Å or more.", "Started from a learned potential's guess instead, DFT relaxes the crystal into another form, which isn't clearly lower.", "Occupations of the d shells' natural orbitals, out of 1 for each spin, with U = 2.5 eV on Fe: Fe, majority 1.00 × 3, 0.99, 0.98 and minority 0.99, 0.09, 0.06, 0.03, 0.02.", "The electrons with a U may settle in several states, and this is the lowest that a search found in this cell.", "The crystal has moments on Tc, which has no U, and in our tests on such compounds the gap in r²SCAN+U was typically a third of HSE06's."]}, "run_times": {"relaxation_and_ground_state": ["The learned potential PET-OMat, first guess at the structure, which DFT may not use (11 atoms): 12 s on 4 vCPUs (AMD EPYC).", "r²SCAN+U single point, 8 runs (11 atoms, spin-polarised): from 11 s (36 k-points, light settings) to 2.2 min (72 k-points) on 4 vCPUs, summing to 4.2 min.", "r²SCAN+U single point, 8 runs (spin-polarised): from 10 s (22 atoms, 48 k-points, light settings) to 9.2 min (11 atoms, 280 k-points) on 16 vCPUs, summing to 12 min.", "r²SCAN+U search for the lowest filling of the orbitals, 5 runs (spin-polarised, light settings): from 6 s (11 atoms, 18 k-points) to 4.8 min (11 atoms, 3×3×3 k-mesh) on 4 vCPUs, summing to 10 min.", "r²SCAN+U relaxation, 3 runs (11 atoms, spin-polarised): from 14 s (147 k-points, 2 steps) to 4.2 min (147 k-points, 11 steps) on 16 vCPUs, summing to 5.7 min.", "r²SCAN+U single point, 25 runs (11 atoms): from 5 s (80 k-points, light settings) to 38 s (64 k-points, spin-polarised) on 4 vCPUs, summing to 6.9 min.", "r²SCAN+U single point, 40 runs (spin-polarised): from 4 s (22 atoms, 24 k-points, light settings) to 48 s (22 atoms, 147 k-points) on 16 vCPUs, summing to 11 min.", "r²SCAN+U relaxation, 15 runs (spin-polarised): from 7 s (11 atoms, 120 k-points, 2 steps) to 87 s (22 atoms, 72 k-points, 13 steps) on 16 vCPUs, summing to 8.2 min.", "r²SCAN+U relaxation, unconverged (11 atoms, 128 k-points, spin-polarised, 30 steps): 10 min on 16 vCPUs (AMD EPYC).", "r²SCAN+U single point with band energies, 2 runs (22 atoms, 147 k-points, spin-polarised): 14 s (bands at 44 k-points) and 26 s (bands at 132 k-points) on 16 vCPUs (AMD EPYC).", "Together these used 14 vCPU-hours."]}}